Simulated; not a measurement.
{"formula": "Ba6TeSe2S3", "space_group": "C2/m", "property": "spin–orbit splittings at the band edges", "method": {"name": "r²SCAN with spin–orbit coupling", "program": "dft", "known_error": "In our tests on 11 semiconductors with no atom heavier than tellurium, r²SCAN's split-off energies were typically 5% under the measured ones (in Carrier and Wei, arXiv:cond-mat/0403409), while its gaps are usually too narrow, and its spin splittings have had only one test against measurement (Sakano et al., arXiv:1205.3005)."}, "notes": ["The bands, and so the gap, were made self-consistent with spin–orbit coupling, with no atom moved.", "The crystal has an inversion, which with time reversal keeps every level twofold, so no band's spins are split.", "Coordinates of k are in the reciprocal axes of the conventional cell.", "The remaining notes are on the crystal's structure and ground state.", "The gap in r²SCAN+rVV10 is typically 20 to 30% too narrow, by our tests.", "With spin–orbit coupling a gap in r²SCAN+rVV10 is usually too narrow, so it needn't be nearer the real one than the gap without."], "caution": "Some of these results are doubtful; see the notes after them.", "structure": {"cell": {"a": 20.253, "b": 4.64, "c": 9.302, "beta": 103.38}, "sites": [["Ba", "4i", 0.1656, 0, 0.5872], ["Ba", "4i", 0.1725, 0, 0.0817], ["Ba", "4i", 0.4982, 0, 0.266], ["Te", "2a", 0, 0, 0], ["Se", "4i", 0.3328, 0, 0.6653], ["S", "2c", 0, 0, 0.5], ["S", "4i", 0.3337, 0, 0.1686]], "relaxed_in": "r²SCAN+rVV10", "starting_structure": "a calculated one from the Alexandria database"}, "values": {"r²SCAN_gap_without_the_coupling_eV": 2.09, "r²SCAN_gap_with_the_coupling_eV": 1.95, "valence_top_at": "Γ", "conduction_bottom_at": "zone-boundary point k = (1, 0, 0)", "valence_spin_splitting_meV": 0, "valence_spin_splitting_coefficient_α_eV_Å": 0, "conduction_spin_splitting_meV": 0, "conduction_spin_splitting_coefficient_α_eV_Å": 0}, "ground_state": {"method": "r²SCAN+rVV10", "program": "dft", "energy_above_hull_meV_per_atom": 21, "magnetic_order": "none"}, "notes_on_the_results": {"notes": ["Without the coupling, the valence edge at Γ has three levels within 226 meV. With it, the second pair of levels there lies 182 meV lower than the first, and the third 467 meV lower. The closest fit to one threefold level has a split-off energy of 341 meV. That doesn't count as a value, since without the coupling another level lies only 191 meV beyond them, and may be among those pairs.", "Without the coupling, the conduction edge isn't a threefold level that lies clear of the other bands, so it gets no split-off energy."]}, "run_times": {"this_property": ["r²SCAN single point, 2 runs (12 atoms): 10 s (24 k-points) and 32 s (96 k-points) on 4 vCPUs (AMD EPYC).", "r²SCAN single point with band energies, 2 runs (12 atoms, 24 k-points): 9 s (bands at 74 k-points) and 9 s (bands at 44 k-points) on 16 vCPUs (AMD EPYC).", "r²SCAN single point with band energies (12 atoms, 24 k-points, bands at 11 k-points): 17 s on 4 vCPUs (AMD EPYC).", "r²SCAN+SOC single point with band energies (12 atoms, 24 k-points, with a search for the band edges over many further k-points): 22 s on 16 vCPUs (AMD EPYC).", "Together these used 15 vCPU-minutes."]}}